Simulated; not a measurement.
{"formula": "Au2CuGa", "space_group": "Amm2", "property": "Mössbauer parameters", "of": {"nucleus": "197Au"}, "method": {"name": "r²SCAN", "program": "dft", "known_error": "Those of linear gold(I) were 11 to 38% too small, and those of square-planar gold(III) up to 1.9 mm/s off, most of all where the measured one is near zero."}, "notes": ["Spin–orbit coupling is left out, which can move the gradients at and beside Au. In our tests it moved some heavy elements' by next to nothing, and Bi's in Bi₂Se₃ by over half."], "values": {"sites": {"Au": {"isomer_shift_mm_per_s": null, "quadrupole_splitting_mm_per_s": -0.92, "Vzz_1e21_V_per_m2": -8.39, "asymmetry": 0.42, "Vzz_axis": "at 84° to its shortest bond (to Ga)"}}}, "structure": {"cell": {"a": 3.093, "b": 6.796, "c": 5.89}, "sites": [["Au", "4d", 0, 0.2171, 0], ["Cu", "2b", 0.5, 0, 0.2921], ["Ga", "2b", 0.5, 0, 0.7181]], "relaxed_in": "r²SCAN", "starting_structure": "a calculated one from the Alexandria database"}, "ground_state": {"method": "r²SCAN", "program": "dft", "energy_above_hull_meV_per_atom": 46, "magnetic_order": "none"}, "notes_on_the_results": {"notes": ["The parameters are for atoms at rest. Velocities are for the γ ray of 77.3 keV. The splitting has the sign of eQVzz, for the ground level's tabulated quadrupole moment Q of +547 mb (Stone, IAEA, INDC(NDS)-0833, 2021).", "At Au the isomer shift comes out as +1.60 mm/s.", "By Löwdin's projections in the DFT code, Au's d orbitals hold 9.67 electrons, and dxy + dx²−y² − (dxz + dyz)/2 − dz² is −0.06, with z along the axis of Vzz. These counts move charge from anions to cations, so they compare only between sites with like neighbours, and to about 0.03 electron. A positive imbalance makes Vzz more positive, but uneven p orbitals, which aren't counted, often outweigh it.", "The isomer shift is against a source in Pt, from the density at the nucleus by a straight line that is fitted to the measured shifts of 12 sites. It misses those by nearly a fifth of their range, so the shift isn't given as a value."]}, "run_times": {"this_property": ["r²SCAN single point with electric field gradients (4 atoms, 16,606 k-points): 49 s on 16 vCPUs (Intel Xeon).", "r²SCAN single point with electric field gradients on a coarser k-mesh as a check (4 atoms, 6,300 k-points): 47 s on 4 vCPUs (Intel Xeon).", "r²SCAN single point (4 atoms, 3,388 k-points): 64 s on 4 vCPUs (AMD EPYC).", "Together these used 20 vCPU-minutes."]}}